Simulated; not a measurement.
{"formula": "La4O4Se2S", "space_group": "Amm2", "property": "surface energy and band edges", "of": {"face": "(1 0 1)", "terminations": ["half a plane of Se, with S at 0.69 Å beneath it as cut", "half a plane of Se, with O at 0.67 Å beneath it as cut"]}, "method": {"name": "r²SCAN on a slab", "program": "dft"}, "notes": ["The cut leaves half of one plane on each side, and a face that ends in a whole plane can have very different values.", "The slab's two sides differ, so its energy and stress are their means, and any pair of numbers is in the order of the terminations.", "The slab is bare and stoichiometric. A learned potential (PET-OMat) chose its cut.", "The remaining notes are on the crystal's structure and ground state.", "The gap in r²SCAN is typically 20 to 30% too narrow, by our tests."], "caution": "Some of these results are doubtful; see the notes after them.", "values": {"mean_surface_energy_J_per_m2": null, "ionisation_energy_eV": null, "electron_affinity_eV": null}, "structure": {"cell": {"a": 8.497, "b": 4.082, "c": 13.141}, "sites": [["La", "2a", 0, 0, 0], ["La", "2b", 0.5, 0, 0.0249], ["La", "4c", 0.2326, 0, 0.6913], ["O", "2a", 0, 0, 0.5889], ["O", "2b", 0.5, 0, 0.6232], ["O", "4c", 0.2415, 0, 0.0948], ["Se", "4c", 0.3543, 0, 0.3633], ["S", "2a", 0, 0, 0.3149]], "relaxed_in": "r²SCAN", "starting_structure": "a calculated one, made by putting other elements into a structure from the Materials Project or the Crystallography Open Database and relaxing it with the learned potential PET-OMat", "slab": {"atoms": 110, "thickness_A": 17.8, "surface_cell": {"a": 8.16, "b": 15.65, "gamma": 90.0}}}, "ground_state": {"method": "r²SCAN", "program": "dft", "energy_above_hull_meV_per_atom": 2, "magnetic_order": "none"}, "notes_on_the_results": {"notes": ["As cut, the slab has an electric field inside, from a polar cut or from charge that passes between its sides, and it wasn't relaxed. Another termination of this face needn't have one. Such a field tilts a slab's levels, and makes its energy depend on its thickness. So its figures are unreliable, and none is given as a value.", "The cut breaks 6.3 La–O (2.38 to 2.44 Å), 3.1 La–S (3.27 Å), 3.1 La–Se (3.20 to 3.22 Å) and 0.8 Se–Se (2.48 Å) bonds per nm², besides 2.3 Se–S (3.08 Å) contacts, for the two new faces together."], "on_the_method": {"known_error": "None applies, since it gives no value."}}, "run_times": {"this_property": ["The learned potential PET-OMat, first guess at the structure, which DFT may not use (11 atoms): 8 s on 4 vCPUs (AMD EPYC).", "The learned potential PET-OMat, screening and relaxations of candidate slabs, 5 runs (at most 128 atoms): from 42 s (1 face) to 5.1 min (13 faces) on 16 vCPUs, summing to 9.8 min.", "r²SCAN single point, 21 runs: from 20 s (33 atoms, 15 k-points, cell with vacuum) to 12 min (110 atoms, 28 k-points, cell with vacuum) on 16 vCPUs, summing to 45 min.", "r²SCAN single point, 12 runs: from 13 s (11 atoms, 45 k-points) to 1.8 min (33 atoms, 10 k-points, cell with vacuum) on 4 vCPUs, summing to 6.9 min.", "r²SCAN relaxation in a fixed cell (44 atoms, 8 k-points, cell with vacuum, 7 steps): 89 s on 4 vCPUs (AMD EPYC 9R45).", "r²SCAN relaxation in a fixed cell, 3 runs (cell with vacuum): from 66 s (66 atoms, 8 k-points, 7 steps) to 2.0 min (88 atoms, 4 k-points, 6 steps) on 16 vCPUs (Intel Xeon), summing to 4.2 min.", "r²SCAN single point with band energies, 2 runs (cell with vacuum): 2.5 min (66 atoms, 10 k-points, bands at 21 k-points) and 4.6 min (88 atoms, 6 k-points, bands at 14 k-points) on 16 vCPUs (Intel Xeon).", "r²SCAN single point with band energies, 2 runs (11 atoms, bands at 1 k-point): 8 s (48 k-points) and 9 s (45 k-points) on 4 vCPUs (Intel Xeon).", "HSE06 single point with band energies (11 atoms, 48 k-points, bands at 1 k-point): 32 s on 16 vCPUs (AMD EPYC).", "HSE06 single point, 2 runs (cell with vacuum): 73 s (55 atoms, 2 k-points) and 78 s (44 atoms, 3 k-points) on 16 vCPUs (Intel Xeon).", "Together these used 19 vCPU-hours.", "These runs were for 8 cuts of its faces together."]}}